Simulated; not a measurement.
{"formula": "CaNiCuGe2", "space_group": "I-4m2", "property": "plasma frequency and Fermi velocity", "method": {"name": "r²SCAN", "program": "The DFT code and BoltzTraP2 26.3.1", "known_error": "In our tests on 28 metals, its plasma frequencies missed the measured ones by 13% in the median and were mostly too high, most of all in the magnets Fe and FeSn, at 1.7 and 2.6 times the measured."}, "notes": ["BoltzTraP2 interpolated the bands from 264 irreducible k-points. The sums over the Fermi surface are at 300 K, without spin–orbit coupling. The plasma frequency is Drude's, unscreened. All electrons are taken to have one mean free path λ, which isn't calculated. Correlations that make electrons heavier are left out."], "values": {"plasma_frequency_eV": 5.58, "rms_fermi_velocity_1e5_m_per_s": 6.33, "resistivity_times_mean_free_path_1e-16_ohm_m2": 10.6, "lowest_plasma_frequency_eV": 5.36, "highest_plasma_frequency_eV": 5.99, "resistivity_times_mean_free_path_along_best_axis_1e-16_ohm_m2": 10.4, "resistivity_times_mean_free_path_along_worst_axis_1e-16_ohm_m2": 10.7}, "structure": {"cell": {"a": 4.098, "c": 9.994}, "sites": [["Ca", "2a", 0, 0, 0], ["Ni", "2c", 0, 0.5, 0.25], ["Cu", "2d", 0, 0.5, 0.75], ["Ge", "4e", 0, 0, 0.3718]], "relaxed_in": "r²SCAN", "starting_structure": "a calculated one from the Open Quantum Materials Database"}, "ground_state": {"method": "r²SCAN", "program": "dft", "energy_above_hull_meV_per_atom": 17, "magnetic_order": "none"}, "notes_on_the_results": {"notes": ["The plasma frequency is 5.36 eV in the ab plane and 5.99 along c, with a root mean square of 5.58. On their own k-mesh, these sums have 0.50 states per eV and atom at the Fermi level.", "The resistivity times λ is 10.7 × 10⁻¹⁶ Ω m² in the ab plane and 10.4 along c, with a harmonic mean of 10.6."]}, "run_times": {"this_property": ["r²SCAN single point with band energies, 3 runs (5 atoms, 512 k-points): from 18 s (bands at 89 k-points) to 30 s (bands at 320 k-points) on 4 vCPUs (AMD EPYC), summing to 75 s.", "BoltzTraP2, band interpolation and Boltzmann transport, 2 runs (5 atoms, 4 bands): 8 s (89 irreducible k-points) and 9 s (264 irreducible k-points) on 4 vCPUs (AMD EPYC).", "Together these used 6.1 vCPU-minutes."]}}